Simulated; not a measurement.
{"formula": "NaLaSe4", "space_group": "P4/nbm", "property": "orbital make-up of the electronic states", "method": {"name": "r²SCAN+rVV10, with Löwdin's projections of the states", "program": "our DFT code", "known_error": "In our tests on 61 crystals, our DFT code and VASP agreed within 0.05 eV on a centre and 1 point on a share nine times in ten, but another choice of orbitals often changes a share by 10 to 60% of itself, and typically moves a centre by 0.1 eV, or by 0.3 for an early metal's d and 0.7 for a metal's p."}, "notes": ["Our DFT code projects the states on free atoms' orbitals, made orthogonal by Löwdin's method, and our own script averages over energy, so counts and shares are approximate.", "A shell's centre is the mean energy of the middle 80% of its filled states, over all its element's atoms, and its marks are the means around their 10% and 90% points. Its count includes its share of the bonds, so a formally empty shell has one too.", "Energies are from the valence-band top, and states are counted down to −12 eV, or −17 for La 5d and Se 4p. A shell may have gaps between its marks, so its centre is a mean and needn't be a level. Weight in a distant band can pull a mark far out, and the centre too.", "The shares of the highest filled and the lowest empty state are means over any states that are degenerate with them. Those within 0.3 eV can differ, since a flatter band nearby can outweigh that state.", "The rest of the states lies in shells that aren't named, such as most elements' outer s, or in no orbital, as between the atoms. Most metals' empty p shells aren't projected on, so their neighbours' counts and shares take in part of that weight.", "The d shell of La is wide enough to take in part of the neighbours' states, so its weight in the filled states can be too high.", "The f shell of La is empty in the free atom, so its count is mixed in from other states, and its weight in the filled states depends much on the projection.", "r²SCAN puts the empty f levels of La too low, so their share of the lowest empty states can be too high.", "These states are calculated without spin–orbit coupling, which would split Se 4p."], "caution": "The crystal's structure or ground state is in some doubt; see the notes after the results.", "structure": {"origin_choice": 2, "cell": {"a": 6.34, "c": 7.645}, "sites": [["Na", "2a", 0.25, 0.25, 0], ["La", "2b", 0.25, 0.25, 0.5], ["Se", "8m", 0.1165, 0.8835, 0.2552]], "relaxed_in": "r²SCAN+rVV10", "starting_structure": "a calculated one, made by putting other elements into a structure from the Materials Project or the Crystallography Open Database and relaxing it with the learned potential PET-OMat"}, "values": {"filled_shells": {"La 5d": {"electrons_per_atom": 1.9, "centre_eV": null, "lower_mark_eV": null, "upper_mark_eV": -1.1}, "La 4f": {"electrons_per_atom": 0.2, "centre_eV": -1.79, "lower_mark_eV": -4.6, "upper_mark_eV": -0.6}, "Se 4p": {"electrons_per_atom": 4.4, "centre_eV": -2.88, "lower_mark_eV": -5.4, "upper_mark_eV": -1.0}}, "shares_within_0.3_eV_of_the_valence_band_top_percent": {"Se 4p": 84, "La 4f": 9, "La 5d": 6, "the rest": 1}, "shares_within_0.3_eV_of_the_conduction_band_bottom_percent": {"Se 4p": 56, "La 5d": 22, "La 4f": 7, "the rest": 15}, "shares_of_the_highest_filled_state_percent": {"Se 4p": 84, "La 4f": 11, "La 5d": 4, "the rest": 1}, "shares_of_the_lowest_empty_state_percent": {"Se 4p": 52, "La 5d": 24, "La 4f": 5, "the rest": 19}}, "ground_state": {"method": "r²SCAN+rVV10", "program": "our DFT code", "energy_above_hull_meV_per_atom": 14, "magnetic_order": "none"}, "notes_on_the_results": {"notes": ["Part of La 5d lies far down, among the s bands, which pull its lower mark down to −11.8 eV, and can pull its centre too, which comes out at −3.51 eV, so neither is given as a value.", "The remaining notes are on the crystal's structure and ground state.", "At its size, the gap in r²SCAN+rVV10 is typically 20 to 40% too narrow, by our tests, and can be under half the real one."]}, "run_times": {"this_property": ["Our DFT code, r²SCAN+rVV10 single point with density of states (12 atoms, 4×4×4 k-mesh, 648-point k-mesh for the density of states): 18 s on 16 vCPUs (Intel Xeon)."]}}